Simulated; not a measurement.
{"material": "amorphous SiO₂/largely crystalline HfO₂ with an oxide layer of 50% Dy and 50% Ti", "family": "dipole layers between amorphous silica and largely crystalline hafnia", "design": {"dopant": "Dy", "codopant": "Ti", "share": 50}, "added_cations_1e14_per_cm2": {"Dy": 3.63, "Ti": 3.63}, "method": "Learned potentials made this structure. NEP89 quenched the two films, and PET-MAD relaxed them, and then, with every mass set to 25 u, melted the middle of the stack at 5000 K, held it at 3200 K for 4.5 ps, cooled it to 1400 K in 9 ps and then to 100 K, and relaxed it. r²SCAN in our DFT code at 500 eV (PAW, Γ point, dipole correction) then relaxed it for up to 12 steps, towards 0.12 eV/Å. Atoms tagged 0 stayed where the potentials put them, and those tagged 2 moved as one body. The undoped stacks' and crystalline oxides' values were calculated beforehand in our DFT code, with the same PAW files. A threshold shift is the vacuum step of a blank, which is the same stack with a layer of HfO₂, less this stack's. The learned potential is poor for open 4f shells, so it melted Y in place of Dy, and only the DFT relaxation tells the two apart. There Dy is trivalent, with its 4f electrons held in the core, so their levels are left out of the gap.", "check_against_measurements": "This method missed its check: for six elements, differences between mean shifts were 0.32 V off, where 0.25 was allowed and predicting no change gives 0.44. That supports a large change's direction, and not its size. The other quantities are unchecked. Measured with Dy alone, in other stacks: about −0.25 V from a 1 nm cap, of which an unknown share reached the interface (Van Elshocht et al., Journal of Vacuum Science and Technology B 27, 209, 2009). Measured with Ti alone, in other stacks: about +0.25 V for 1 nm of its oxide (Maeng et al., Applied Physics Letters 96, 082905, 2010).", "limits": "There is no silicon channel, gate metal or fixed charge, and the layer was put at the interface by hand. The potentials have no explicit long-range electrostatics. PET-MAD's energies favour large dipoles more than r²SCAN's do, so it probably exaggerates differences between layers. The slab's free faces can set its gap. The melt's height is fixed by an assumed volume for each oxide, which the added thickness mostly repeats.", "note": "This is one small glass. Its step scatters from glass to glass by 0.6 to 1.2 V, depending on the layer, so only the mean of many is a prediction. A state's shares are as our DFT code divides it among the atoms, and another division would give other shares.", "caution": "Some of these results are doubtful; see the notes after them.", "zero_of_the_shifts": "The blank only adds HfO₂ to HfO₂, which should shift nothing, yet its vacuum step lies 0.26 ± 0.05 V from that of the stack with no layer, for an unknown cause. So the zero of these shifts is unsure by about that much, and those from the blank were mostly more negative than the measured ones. This layer's mean shift is negative from the blank and positive from the stack with no layer, so the calculation doesn't show which way it moves a threshold.", "threshold_shift_of_all_cells_V": {"mean": -0.219, "standard_error": 0.068, "cells": 127, "mean_from_the_stack_with_no_layer": 0.053}, "r2SCAN": {"vacuum_step_hafnia_less_silica_eV": -1.514, "slab_gap_eV": 3.005, "highest_filled_state_shares": {"O": 0.95, "Si": 0.0, "Hf": 0.05, "Dy": 0.0, "Ti": 0.0}, "lowest_empty_state_shares": {"O": 0.23, "Si": 0.0, "Hf": 0.05, "Dy": 0.01, "Ti": 0.71}, "threshold_shift_V": 0.487, "largest_force_left_eV_per_angstrom": 0.097, "dopants": {"Dy": {"effective_coordination_number": 5.63, "oxygen_bond_angstrom": 2.284, "share_of_its_oxygens_on_Si": 0.5, "share_of_its_oxygens_on_Hf": 0.55}, "Ti": {"effective_coordination_number": 4.79, "oxygen_bond_angstrom": 1.907, "share_of_its_oxygens_on_Si": 0.25, "share_of_its_oxygens_on_Hf": 0.75}}, "Si_O_Si_bridges": 43, "oxygens_on_one_Si": 10, "O_O_bonds": 0}, "structure_from_the_learned_potentials": {"cell_angstrom": [10.5, 10.5, 29.0], "elements": "O Si O Si O O O O O O Si O Si O O O O Si O Si O O O Si O O Si O O O O Si Si Si O O Si O Si O O O O O O O Si Si Si O Si O Si Si O Si O O O O Si O Si Si O O O O O O Si O O Hf O O O O O O O Hf O O Hf O O Hf Hf Hf Hf O O O O O Hf O O O O O Hf O Hf Hf Hf O Hf O Hf Hf O O O Hf O Hf Hf O O O O Hf O O O O O O Hf O O Hf O O Hf O O Hf Hf O O O Dy O O O O Ti O Ti Dy Ti O O Dy O O Ti O O O Dy O O", "tags": "1000110001011011010110111001100111110001110011100010011110000100000001001121121222111222111222112121122121211221121121122122122221122211211222111111111111111111111111", "positions_angstrom": [[1.6, 3.308, 10.222], [8.499, 0.38, 6.499], [6.005, 5.307, 8.091], [9.253, 5.872, 7.034], [5.672, 0.932, 12.614], [6.687, 4.004, 10.274], [2.183, 1.842, 8.28], [8.112, 10.235, 7.942], [0.698, 2.908, 6.359], [6.311, 8.811, 8.959], [9.8, 2.844, 7.206], [0.382, 6.377, 10.371], [1.043, 1.964, 9.427], [5.594, 0.103, 7.472], [4.341, 1.503, 18.493], [6.572, 5.581, 12.562], [1.512, 9.627, 7.948], [5.948, 7.9, 10.19], [10.091, 1.973, 8.543], [9.327, 6.686, 9.946], [4.194, 3.997, 9.582], [7.318, 10.379, 5.487], [6.408, 0.714, 10.004], [3.048, 3.955, 10.712], [4.103, 7.691, 12.506], [7.854, 5.862, 6.201], [1.434, 7.113, 6.184], [7.744, 1.071, 15.009], [2.643, 8.375, 9.944], [1.994, 0.681, 5.919], [9.397, 4.352, 7.572], [8.898, 9.024, 11.861], [1.024, 0.187, 12.022], [1.07, 1.748, 14.424], [8.24, 8.219, 13.108], [4.612, 7.022, 10.195], [5.011, 2.874, 6.284], [5.503, 6.865, 5.984], [4.252, 7.87, 5.991], [7.036, 6.731, 10.238], [2.292, 6.092, 17.136], [0.677, 1.518, 12.894], [9.069, 6.907, 8.297], [4.816, 9.271, 5.276], [9.099, 8.222, 10.508], [2.657, 5.609, 11.052], [7.201, 5.343, 11.113], [2.5, 8.381, 8.34], [2.096, 2.129, 6.675], [8.59, 2.023, 6.476], [3.266, 7.336, 11.096], [5.71, 4.23, 5.703], [5.738, 3.947, 8.967], [1.135, 6.07, 11.777], [1.805, 7.54, 12.121], [6.464, 0.1, 11.535], [2.336, 10.029, 12.677], [1.685, 7.072, 7.804], [0.053, 6.23, 6.066], [9.991, 10.393, 6.193], [1.025, 9.971, 6.418], [3.527, 3.324, 12.09], [6.66, 10.376, 8.654], [6.28, 5.552, 6.49], [3.852, 8.416, 7.458], [5.303, 1.534, 5.402], [3.381, 3.003, 6.25], [5.571, 2.79, 7.828], [1.128, 8.597, 5.59], [0.982, 0.712, 10.48], [5.718, 0.02, 5.849], [2.946, 6.941, 5.499], [9.458, 8.889, 16.419], [3.318, 2.358, 16.838], [6.454, 9.253, 21.905], [0.356, 3.099, 14.978], [4.051, 4.072, 17.807], [6.452, 4.006, 21.906], [9.832, 0.606, 17.734], [8.205, 3.68, 23.717], [8.204, 8.932, 23.718], [4.702, 5.121, 22.2], [8.076, 10.448, 11.822], [1.294, 0.196, 19.986], [10.056, 1.144, 19.668], [9.953, 9.254, 21.901], [1.211, 1.238, 23.664], [8.203, 10.369, 22.191], [7.023, 2.098, 16.41], [3.14, 10.312, 18.969], [8.416, 4.263, 18.343], [9.956, 1.28, 21.71], [4.705, 1.238, 23.664], [2.95, 4.007, 21.907], [5.085, 6.529, 15.695], [9.692, 5.702, 17.876], [4.704, 10.368, 22.192], [4.827, 10.158, 20.094], [1.201, 3.678, 23.724], [7.199, 8.004, 18.894], [6.044, 8.965, 11.479], [6.453, 6.53, 21.715], [2.953, 7.784, 23.296], [8.231, 5.468, 20.034], [2.953, 2.531, 23.291], [3.08, 5.484, 18.938], [9.954, 2.534, 23.292], [1.897, 8.991, 15.507], [0.799, 9.652, 16.985], [1.199, 8.931, 23.718], [1.203, 5.119, 22.199], [8.329, 9.318, 18.078], [6.791, 0.226, 17.598], [2.956, 1.284, 21.704], [3.7, 3.99, 15.359], [10.064, 6.634, 19.543], [4.699, 3.678, 23.72], [6.16, 6.402, 19.419], [3.365, 7.702, 16.531], [9.956, 4.003, 21.905], [8.196, 1.241, 23.662], [2.655, 6.876, 14.655], [1.209, 6.491, 23.668], [1.202, 10.37, 22.191], [4.399, 6.93, 18.41], [2.958, 6.534, 21.712], [2.952, 9.259, 21.909], [9.953, 6.53, 21.714], [8.205, 6.49, 23.67], [10.019, 8.534, 18.938], [6.174, 1.061, 19.423], [6.452, 1.281, 21.706], [4.704, 8.928, 23.718], [6.454, 7.782, 23.296], [4.718, 5.142, 20.14], [8.201, 0.177, 19.897], [9.954, 7.786, 23.294], [1.255, 5.601, 19.925], [9.985, 2.935, 18.907], [6.451, 2.533, 23.29], [8.205, 5.12, 22.197], [4.704, 6.488, 23.674], [2.186, 8.694, 18.131], [7.032, 2.654, 18.558], [4.572, 2.485, 13.709], [6.632, 5.245, 17.829], [1.498, 3.312, 17.137], [6.872, 8.937, 15.427], [2.647, 1.735, 14.781], [2.769, 8.467, 13.699], [10.321, 9.614, 12.438], [5.173, 4.881, 16.407], [1.675, 4.985, 15.177], [5.442, 9.956, 15.921], [0.791, 5.26, 13.073], [5.052, 1.359, 15.819], [8.815, 9.838, 14.597], [4.432, 9.41, 17.295], [4.379, 8.989, 14.7], [10.472, 2.36, 16.798], [0.247, 0.715, 15.442], [8.818, 3.173, 16.61], [8.805, 5.373, 10.831], [6.053, 7.471, 13.702], [2.081, 0.777, 17.45], [6.246, 3.73, 15.51]]}, "structure_after_r2SCAN": {"cell_angstrom": [10.5, 10.5, 29.0], "elements": "O Si O Si O O O O O O Si O Si O O O O Si O Si O O O Si O O Si O O O O Si Si Si O O Si O Si O O O O O O O Si Si Si O Si O Si Si O Si O O O O Si O Si Si O O O O O O Si O O Hf O O O O O O O Hf O O Hf O O Hf Hf Hf Hf O O O O O Hf O O O O O Hf O Hf Hf Hf O Hf O Hf Hf O O O Hf O Hf Hf O O O O Hf O O O O O O Hf O O Hf O O Hf O O Hf Hf O O O Dy O O O O Ti O Ti Dy Ti O O Dy O O Ti O O O Dy O O", "tags": "1000110001011011010110111001100111110001110011100010011110000100000001001121121222111222111222112121122121211221121121122122122221122211211222111111111111111111111111", "positions_angstrom": [[1.579, 3.318, 10.196], [8.499, 0.38, 6.499], [6.005, 5.307, 8.091], [9.253, 5.872, 7.034], [5.728, 0.947, 12.596], [6.682, 4.0, 10.274], [2.183, 1.842, 8.28], [8.112, 10.235, 7.942], [0.698, 2.908, 6.359], [6.336, 8.81, 8.947], [9.8, 2.844, 7.206], [0.388, 6.398, 10.334], [1.037, 1.97, 9.4], [5.594, 0.103, 7.472], [4.456, 1.624, 18.298], [6.596, 5.567, 12.545], [1.512, 9.627, 7.948], [5.965, 7.898, 10.169], [10.091, 1.973, 8.543], [9.332, 6.689, 9.922], [4.182, 4.017, 9.531], [7.318, 10.379, 5.487], [6.41, 0.726, 9.993], [3.033, 3.967, 10.65], [4.169, 7.646, 12.423], [7.854, 5.862, 6.201], [1.434, 7.113, 6.184], [7.883, 1.214, 14.78], [2.686, 8.385, 9.93], [1.994, 0.681, 5.919], [9.397, 4.352, 7.572], [8.953, 9.036, 11.769], [1.092, 0.179, 11.898], [1.215, 1.813, 14.217], [8.325, 8.218, 13.011], [4.644, 7.0, 10.117], [5.011, 2.874, 6.284], [5.503, 6.865, 5.984], [4.252, 7.87, 5.991], [7.069, 6.746, 10.258], [2.424, 6.18, 16.995], [0.782, 1.551, 12.707], [9.069, 6.907, 8.297], [4.816, 9.271, 5.276], [9.13, 8.249, 10.416], [2.661, 5.621, 10.977], [7.225, 5.334, 11.1], [2.5, 8.381, 8.34], [2.096, 2.129, 6.675], [8.59, 2.023, 6.476], [3.309, 7.309, 11.036], [5.71, 4.23, 5.703], [5.738, 3.947, 8.967], [1.156, 6.096, 11.722], [1.853, 7.546, 12.067], [6.495, 0.105, 11.511], [2.413, 10.033, 12.529], [1.685, 7.072, 7.804], [0.053, 6.23, 6.066], [9.991, 10.393, 6.193], [1.025, 9.971, 6.418], [3.538, 3.356, 12.019], [6.66, 10.376, 8.654], [6.28, 5.552, 6.49], [3.852, 8.416, 7.458], [5.303, 1.534, 5.402], [3.381, 3.003, 6.25], [5.571, 2.79, 7.828], [1.128, 8.597, 5.59], [1.009, 0.661, 10.362], [5.718, 0.02, 5.849], [2.946, 6.941, 5.499], [9.581, 8.994, 16.174], [3.423, 2.432, 16.65], [6.604, 9.371, 21.618], [0.481, 3.16, 14.75], [4.164, 4.162, 17.613], [6.602, 4.125, 21.62], [9.952, 0.721, 17.476], [8.355, 3.798, 23.43], [8.354, 9.05, 23.431], [4.852, 5.239, 21.913], [8.111, 10.452, 11.775], [1.406, 0.314, 19.72], [10.168, 1.271, 19.4], [10.103, 9.373, 21.615], [1.361, 1.356, 23.378], [8.353, 10.488, 21.905], [7.132, 2.209, 16.177], [3.272, 10.41, 18.772], [8.548, 4.397, 18.063], [10.106, 1.398, 21.424], [4.855, 1.356, 23.377], [3.1, 4.126, 21.62], [5.191, 6.612, 15.517], [9.84, 5.824, 17.585], [4.855, 10.486, 21.906], [4.999, 10.251, 19.829], [1.351, 3.796, 23.438], [7.371, 8.092, 18.624], [6.065, 8.974, 11.459], [6.604, 6.649, 21.428], [3.103, 7.902, 23.01], [8.386, 5.587, 19.753], [3.103, 2.65, 23.005], [3.23, 5.591, 18.77], [10.104, 2.652, 23.006], [2.017, 9.048, 15.345], [0.922, 9.719, 16.816], [1.349, 9.05, 23.432], [1.353, 5.237, 21.912], [8.437, 9.439, 17.794], [6.914, 0.359, 17.355], [3.106, 1.403, 21.418], [3.765, 4.087, 15.189], [10.202, 6.757, 19.254], [4.849, 3.796, 23.434], [6.31, 6.514, 19.155], [3.495, 7.792, 16.376], [10.106, 4.122, 21.619], [8.346, 1.36, 23.375], [2.75, 6.922, 14.542], [1.36, 6.609, 23.382], [1.352, 10.489, 21.905], [4.536, 7.051, 18.22], [3.108, 6.652, 21.426], [3.102, 9.377, 21.623], [10.103, 6.648, 21.428], [8.355, 6.608, 23.383], [10.168, 8.658, 18.637], [6.302, 1.198, 19.172], [6.602, 1.399, 21.419], [4.855, 9.046, 23.431], [6.604, 7.9, 23.01], [4.909, 5.218, 19.877], [8.341, 0.282, 19.633], [10.104, 7.905, 23.007], [1.368, 5.698, 19.682], [10.058, 3.06, 18.67], [6.601, 2.651, 23.003], [8.355, 5.238, 21.91], [4.854, 6.606, 23.387], [2.33, 8.772, 17.97], [7.16, 2.786, 18.306], [4.716, 2.638, 13.594], [6.758, 5.355, 17.562], [1.586, 3.362, 16.932], [6.995, 9.07, 15.252], [2.784, 1.812, 14.582], [2.852, 8.496, 13.576], [10.374, 9.642, 12.343], [5.257, 4.955, 16.196], [1.742, 5.07, 15.085], [5.536, 10.068, 15.701], [0.816, 5.299, 13.02], [5.154, 1.474, 15.646], [8.928, 9.955, 14.388], [4.568, 9.512, 17.093], [4.488, 9.036, 14.527], [10.55, 2.445, 16.526], [0.386, 0.785, 15.227], [8.919, 3.302, 16.343], [8.824, 5.362, 10.795], [6.157, 7.528, 13.59], [2.239, 0.823, 17.224], [6.307, 3.809, 15.246]]}, "notes_on_the_results": {"known_limit": "Where our DFT code holds a lanthanide's 4f shell in the core, it uses pslibrary's PAW files with an added f projector. That projector was set by agreement with VASP, so a repeat in VASP isn't wholly independent. "}, "run_times": ["melt and quench of 2 cells with the learned potential PET-MAD, 64 runs (166 atoms): 2,446 to 5,198 s each on 4 vCPUs (AMD EPYC, Intel Xeon).", "r²SCAN relaxation in our DFT code, 127 runs (166 atoms): 114 to 1,018 s each on 16 vCPUs (AMD EPYC, Intel Xeon).", "HSE06 single point in our DFT code, 4 runs (166 atoms): 541 to 1,932 s each on 16 vCPUs (AMD EPYC, Intel Xeon)."]}